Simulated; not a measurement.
{"series": "A free film of a compound in the phase cubic (Fm-3m) with (100) faces, 6 layers of cations thick, at its crystal's own lattice, with 2 × (H2O taken up) on each face of the cell", "what_changes": "the compound", "about": "These values are gathered from the members' own records, and the series may have further members that aren't given here. A pair of members is compared in the methods that have both. The methods disagree on it if two put it in opposite orders, each by more than any stated margin, and it's otherwise too close to tell if one is within that margin. Signs are counted likewise. A percentage is null where the mean size is within the margin. Agreement between methods doesn't show that they're right.", "quantities": [{"quantity": "the film's energy over the compound's usual crystal, against free H2O at 0 K, in meV per cation", "methods_and_checks": ["Single points, in VASP unless another code is named, on r²SCAN+rVV10 structures that the learned potential PET-MAD searched, at 0 K with static nuclei. One-shot HSE06 is HSE06's energy and levels on r²SCAN+rVV10's orbitals, without self-consistency. r²SCAN+rVV10's adsorption energies of water, with no vibrations, against 10 heats measured on oxides' powders: 39% off on average (our mark is 25%), and 10 are too large in size; the changes between them are 59% off (mark 50%), and 26 of 33 go the right way. This missed our marks. r²SCAN+rVV10's adsorption energies of water and ammonia, with no vibrations, against 6 from thermal desorption off single faces of TiO2 and MgO: 24% off on average (our mark is 25%), and 5 are too large in size; the changes between them are 40% off (mark 50%), and 6 of 6 go the right way. This met our marks. r²SCAN+rVV10's surface energies with water, against 7 measured on powders: 62% off on average (our mark is 25%), and 0 are too large in size; the changes between them are 92% off (mark 50%), and 13 of 17 go the right way. This missed our marks. A search with twice the effort, from another seed, found a lower form, by over 0.02 J/m², in 3 of 34 films with an ending or moved ions that keep their phase. The largest gain was 0.09 J/m², or 8% of their mean surface energy. The records give the forms so found, but a film with no such start may have missed as much."], "members": [{"member": "HfO2", "note": "It has left its phase, as it was cut, and its middle fits the polar orthorhombic (Pca2₁) crystal. The first empty level of the film lies so near the vacuum's that it may be a state of the vacuum.", "r²SCAN+rVV10": 60.0, "r²SCAN": 62.5, "PBEsol": 39.7, "LDA": -57.0, "one-shot HSE06": 105.2, "HSE06": 103.5}, {"member": "ZrO2", "note": "It has left its phase, as it was cut, and its middle fits the tetragonal (P4₂/nmc) crystal.", "r²SCAN+rVV10": 20.0, "r²SCAN": 38.2, "PBEsol": 8.7, "LDA": -132.6, "one-shot HSE06": 89.0, "HSE06": 85.1}], "agreement": {"margin": 3.0, "all methods": {"on_each_member's_sign": {"agree": 0, "disagree": 2}, "on_each_pair's_order": {"agree": 1, "disagree": 0}}, "r²SCAN against r²SCAN+rVV10": {"on_each_member's_sign": {"agree": 2, "disagree": 0}, "on_each_pair's_order": {"agree": 1, "disagree": 0}, "mean_difference": 10.4, "mean_absolute_difference_as_percent_of_the_mean_size": 25.9, "mean_absolute_difference_in_changes_between_members_as_percent_of_their_mean_size": 39.3}, "PBEsol against r²SCAN+rVV10": {"on_each_member's_sign": {"agree": 2, "disagree": 0}, "on_each_pair's_order": {"agree": 1, "disagree": 0}, "mean_difference": -15.8, "mean_absolute_difference_as_percent_of_the_mean_size": 39.5, "mean_absolute_difference_in_changes_between_members_as_percent_of_their_mean_size": 22.5}, "LDA against r²SCAN+rVV10": {"on_each_member's_sign": {"agree": 0, "disagree": 2}, "on_each_pair's_order": {"agree": 1, "disagree": 0}, "mean_difference": -135.0, "mean_absolute_difference_as_percent_of_the_mean_size": 337.0, "mean_absolute_difference_in_changes_between_members_as_percent_of_their_mean_size": 89.0}, "one-shot HSE06 against r²SCAN+rVV10": {"on_each_member's_sign": {"agree": 2, "disagree": 0}, "on_each_pair's_order": {"agree": 1, "disagree": 0}, "mean_difference": 57.1, "mean_absolute_difference_as_percent_of_the_mean_size": 142.8, "mean_absolute_difference_in_changes_between_members_as_percent_of_their_mean_size": 59.5}, "HSE06 against r²SCAN+rVV10": {"on_each_member's_sign": {"agree": 2, "disagree": 0}, "on_each_pair's_order": {"agree": 1, "disagree": 0}, "mean_difference": 54.3, "mean_absolute_difference_as_percent_of_the_mean_size": 135.8, "mean_absolute_difference_in_changes_between_members_as_percent_of_their_mean_size": 54.0}}}, {"quantity": "the film's gap, in eV", "methods_and_checks": ["Single points, in VASP unless another code is named, on r²SCAN+rVV10 structures that the learned potential PET-MAD searched, at 0 K with static nuclei. One-shot HSE06 is HSE06's energy and levels on r²SCAN+rVV10's orbitals, without self-consistency. The crystals' ionisation energies in HSE06, one-shot or self-consistent, against 9 from photoemission on oxides and GaN: 7% off on average (our mark is 10%), and 3 are too large in size; the changes between them are 71% off (mark 50%), and 24 of 27 go the right way. This missed our marks. A search with twice the effort, from another seed, found a lower form, by over 0.02 J/m², in 3 of 34 films with an ending or moved ions that keep their phase. The largest gain was 0.09 J/m², or 8% of their mean surface energy. The records give the forms so found, but a film with no such start may have missed as much. With hydrogen on the faces, the levels depend on which of several nearly tied arrangements is lowest. In 33 of our first 94 watered films with several forms, those within 0.1 eV of each other differed by over 0.5 eV in the vacuum's step, and by up to 1.9 eV, or 30% of an ionisation energy. One-shot gaps are wider than self-consistent ones by 10% in TiO2, 32% in CeO2, and within 5% of them in our other compounds that had both."], "members": [{"member": "HfO2", "note": "It has left its phase, as it was cut, and its middle fits the polar orthorhombic (Pca2₁) crystal. The first empty level of the film lies so near the vacuum's that it may be a state of the vacuum.", "r²SCAN+rVV10": 4.92, "one-shot HSE06": 5.59, "HSE06": 5.54}, {"member": "ZrO2", "note": "It has left its phase, as it was cut, and its middle fits the tetragonal (P4₂/nmc) crystal.", "r²SCAN+rVV10": 4.5, "one-shot HSE06": 5.75, "HSE06": 5.64}], "agreement": {"margin": 0.05, "all methods": {"on_each_member's_sign": {"agree": 2, "disagree": 0}, "on_each_pair's_order": {"agree": 0, "disagree": 1}}, "one-shot HSE06 against r²SCAN+rVV10": {"on_each_member's_sign": {"agree": 2, "disagree": 0}, "on_each_pair's_order": {"agree": 0, "disagree": 1}, "mean_difference": 0.96, "mean_absolute_difference_as_percent_of_the_mean_size": 20.4, "mean_absolute_difference_in_changes_between_members_as_percent_of_their_mean_size": 138.1}, "HSE06 against r²SCAN+rVV10": {"on_each_member's_sign": {"agree": 2, "disagree": 0}, "on_each_pair's_order": {"agree": 0, "disagree": 1}, "mean_difference": 0.88, "mean_absolute_difference_as_percent_of_the_mean_size": 18.7, "mean_absolute_difference_in_changes_between_members_as_percent_of_their_mean_size": 123.8}}}, {"quantity": "the energy of the change from the bare film, against free H2O at 0 K, in eV for each (H2O taken up)", "methods_and_checks": ["Single points, in VASP unless another code is named, on r²SCAN+rVV10 structures that the learned potential PET-MAD searched, at 0 K with static nuclei. One-shot HSE06 is HSE06's energy and levels on r²SCAN+rVV10's orbitals, without self-consistency. r²SCAN+rVV10's adsorption energies of water, with no vibrations, against 10 heats measured on oxides' powders: 39% off on average (our mark is 25%), and 10 are too large in size; the changes between them are 59% off (mark 50%), and 26 of 33 go the right way. This missed our marks. r²SCAN+rVV10's adsorption energies of water and ammonia, with no vibrations, against 6 from thermal desorption off single faces of TiO2 and MgO: 24% off on average (our mark is 25%), and 5 are too large in size; the changes between them are 40% off (mark 50%), and 6 of 6 go the right way. This met our marks. r²SCAN+rVV10's surface energies with water, against 7 measured on powders: 62% off on average (our mark is 25%), and 0 are too large in size; the changes between them are 92% off (mark 50%), and 13 of 17 go the right way. This missed our marks. A search with twice the effort, from another seed, found a lower form, by over 0.02 J/m², in 3 of 34 films with an ending or moved ions that keep their phase. The largest gain was 0.09 J/m², or 8% of their mean surface energy. The records give the forms so found, but a film with no such start may have missed as much."], "members": [{"member": "HfO2", "note": "It has left its phase, as it was cut, and its middle fits the polar orthorhombic (Pca2₁) crystal. The first empty level of the film lies so near the vacuum's that it may be a state of the vacuum.", "r²SCAN+rVV10": -2.782, "r²SCAN": -2.637, "PBEsol": -2.481, "LDA": -2.849, "one-shot HSE06": -2.39, "HSE06": -2.386}, {"member": "ZrO2", "note": "It has left its phase, as it was cut, and its middle fits the tetragonal (P4₂/nmc) crystal.", "r²SCAN+rVV10": -2.51, "r²SCAN": -2.328, "PBEsol": -2.209, "LDA": -2.697, "one-shot HSE06": -2.089, "HSE06": -2.086}], "agreement": {"margin": 0.03, "all methods": {"on_each_member's_sign": {"agree": 2, "disagree": 0}, "on_each_pair's_order": {"agree": 1, "disagree": 0}}, "r²SCAN against r²SCAN+rVV10": {"on_each_member's_sign": {"agree": 2, "disagree": 0}, "on_each_pair's_order": {"agree": 1, "disagree": 0}, "mean_difference": 0.163, "mean_absolute_difference_as_percent_of_the_mean_size": 6.2, "mean_absolute_difference_in_changes_between_members_as_percent_of_their_mean_size": 13.6}, "PBEsol against r²SCAN+rVV10": {"on_each_member's_sign": {"agree": 2, "disagree": 0}, "on_each_pair's_order": {"agree": 1, "disagree": 0}, "mean_difference": 0.301, "mean_absolute_difference_as_percent_of_the_mean_size": 11.4, "mean_absolute_difference_in_changes_between_members_as_percent_of_their_mean_size": 0.0}, "LDA against r²SCAN+rVV10": {"on_each_member's_sign": {"agree": 2, "disagree": 0}, "on_each_pair's_order": {"agree": 1, "disagree": 0}, "mean_difference": -0.127, "mean_absolute_difference_as_percent_of_the_mean_size": 4.8, "mean_absolute_difference_in_changes_between_members_as_percent_of_their_mean_size": 44.1}, "one-shot HSE06 against r²SCAN+rVV10": {"on_each_member's_sign": {"agree": 2, "disagree": 0}, "on_each_pair's_order": {"agree": 1, "disagree": 0}, "mean_difference": 0.406, "mean_absolute_difference_as_percent_of_the_mean_size": 15.4, "mean_absolute_difference_in_changes_between_members_as_percent_of_their_mean_size": 10.7}, "HSE06 against r²SCAN+rVV10": {"on_each_member's_sign": {"agree": 2, "disagree": 0}, "on_each_pair's_order": {"agree": 1, "disagree": 0}, "mean_difference": 0.41, "mean_absolute_difference_as_percent_of_the_mean_size": 15.5, "mean_absolute_difference_in_changes_between_members_as_percent_of_their_mean_size": 10.3}}}]}